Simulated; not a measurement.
{"formula": "Sc2CoIrGa4", "space_group": "Amm2", "property": "magnetic ground state among collinear orders", "method": {"name": "r²SCAN", "program": "dft", "known_error": "On metals of V to Ni other than oxides and halides in our tests, it told rightly whether a magnet has a net moment or is an antiferromagnet in 82 of 96, made strong magnets' net moments 14% too large on average, and gave moments to 13 of 22 that have no magnetic order. Its competing phases and elements may have used any of our builds. Put on one zero, their energies agreed within 0.13 meV per atom in nine of ten, but about one magnetic run in fifty ended in another state."}, "notes": ["The moments are spins alone, and a site's is that within a sphere whose radius is about 0.4 of its atom's shortest bond.", "The values with spin–orbit coupling rest on a further run, with no atom moved and the spins started along c. All the others leave it out.", "r²SCAN puts the magnetic metals Cr, Fe and Co too low in energy beside many of their compounds, so one that has been made can seem unstable, most of all where that element is among its competing phases.", "Plain r²SCAN's moments in the antiferromagnetic metals that we tested were about right where the measured ones are large, but 1 to 2 μB too high where those are about 2 μB or less. Plain r²SCAN also gives moments, small or large, to many metals that have no magnetic order."], "caution": "Some of these results are doubtful; see the notes after them.", "values": {"magnetic_order": "antiferromagnetic", "kind_of_order_is_decided_in_this_method": true, "net_moment_μB_per_formula_unit": 0.0, "site_moments_μB": {"Co": [0.78, -0.78]}, "with_spin_orbit": {"sizes_of_spin_moments_μB": {"Co": 0.65}}, "without_it_on_the_same_k_points": {"sizes_of_spin_moments_μB": {"Co": 0.71}}, "list_of_orders": [{"order": "the ground state's order (spins opposed in all of the Co–Co pairs at 4.09 Å and half at 5.18 Å)", "energy_meV_per_magnetic_atom": -5.2}, {"order": "spins opposed in none of the Co–Co pairs at 4.09 Å and all at 5.18 Å (0.4 μB on Co)", "energy_meV_per_magnetic_atom": -0.4}, {"order": "no moments", "energy_meV_per_magnetic_atom": 0}]}, "structure": {"cell": {"a": 6.55, "b": 4.105, "c": 9.562}, "sites": [["Sc", "2a", 0, 0, 0], ["Sc", "2b", 0.5, 0, 0.1548], ["Co", "2a", 0, 0, 0.2788], ["Ir", "2b", 0.5, 0, 0.8703], ["Ga", "4c", 0.1909, 0, 0.7109], ["Ga", "4c", 0.2912, 0, 0.4376]], "relaxed_in": "r²SCAN", "starting_structure": "a calculated one from the Open Quantum Materials Database"}, "ground_state": {"method": "r²SCAN", "program": "dft", "energy_above_hull_meV_per_atom": 51}, "notes_on_the_results": {"notes": ["By their coarse meshes of k-points, the list's energies can be several meV off.", "Spins are opposed in all of the Co–Co pairs at 4.10 Å and in half at 5.20 Å. The spins form alternating (111) layers, 3.3 Å apart. Only some starts reach its moments, and DFT often gives such a metal moments that the real one lacks, so this one's may not be real.", "This is the lowest state found from nine collinear starts. The list's distances and energies, per Co, are from rougher runs with fewer k-points, on the structure relaxed from parallel spins. With the two compared states relaxed and with the full k-points, this state lies 8.7 meV per Co below the state without moments."]}}